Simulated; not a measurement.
{"formula": "Zr2Pd3Cu2", "space_group": "C2/m", "property": "orbital make-up of the electronic states", "method": {"name": "r²SCAN, with Löwdin's projections of the states", "program": "our DFT code", "known_error": "In our tests on 61 crystals, our DFT code and VASP agreed within 0.05 eV on a centre and 1 point on a share nine times in ten, but another choice of orbitals often changes a share by 10 to 60% of itself, and typically moves a centre by 0.1 eV, or by 0.3 for an early metal's d and 0.7 for a metal's p."}, "notes": ["Our DFT code projects the states on free atoms' orbitals, made orthogonal by Löwdin's method, and our own script averages over energy, so counts and shares are approximate.", "A shell's centre is the mean energy of the middle 80% of its filled states, over all its element's atoms, and its marks are the means around their 10% and 90% points. Its count includes its share of the bonds, so a formally empty shell has one too.", "Energies are from the Fermi level, and states are counted down to −12 eV, or −17 for Zr 4d. A shell may have gaps between its marks, so its centre is a mean and needn't be a level. Weight in a distant band can pull a mark far out, and the centre too.", "Densities of states are of both spins, and are converged to about 5%, except beside narrow peaks and in dips. Those at the Fermi level are averaged over about 0.1 eV, so beside a steep edge they take in its tail.", "The rest of the states lies in shells that aren't named, such as most elements' outer s, or in no orbital, as between the atoms. Most metals' empty p shells aren't projected on, so their neighbours' counts and shares take in part of that weight."], "values": {"filled_shells": {"Zr 4d": {"electrons_per_atom": 3.0, "centre_eV": -2.89, "lower_mark_eV": -5.3, "upper_mark_eV": -0.6}, "Pd 4d": {"electrons_per_atom": 9.3, "centre_eV": -3.66, "lower_mark_eV": -5.2, "upper_mark_eV": -2.0}, "Cu 3d": {"electrons_per_atom": 9.7, "centre_eV": -3.25, "lower_mark_eV": -4.3, "upper_mark_eV": -2.3}}, "states_at_the_fermi_level_per_eV_per_atom": 0.42, "mean_states_per_eV_per_atom_in_ranges_from_the_fermi_level": {"−1.5 to 0 eV": 0.45, "−0.3 to 0 eV": 0.31, "0 to 0.3 eV": 0.41, "0 to 1.5 eV": 0.57}, "shares_at_the_fermi_level_percent": {"Zr 4d": 49, "Pd 4d": 12, "Cu 3d": 8, "the rest": 31}, "states_at_the_fermi_level_per_eV_per_atom_of_its_element": {"Zr 4d": 0.71, "Pd 4d": 0.12, "Cu 3d": 0.12}}, "structure": {"cell": {"a": 9.053, "b": 3.879, "c": 6.303, "beta": 94.46}, "sites": [["Zr", "4i", 0.4158, 0, 0.2708], ["Pd", "2a", 0, 0, 0], ["Pd", "4i", 0.292, 0, 0.8391], ["Cu", "4i", 0.1352, 0, 0.4292]], "relaxed_in": "r²SCAN", "starting_structure": "a calculated one from the Alexandria database"}, "ground_state": {"method": "r²SCAN", "program": "our DFT code", "energy_above_hull_meV_per_atom": 54, "magnetic_order": "none"}, "notes_on_the_results": {"notes": ["Within 1.5 eV of the Fermi level the density of states, per eV and atom and averaged over about 0.1 eV, is highest (0.85) at +0.65 eV. Within 1.5 eV of the Fermi level it is lowest (0.25) at −0.25 eV."]}, "run_times": {"this_property": ["Our DFT code, r²SCAN single point with density of states (7 atoms, 600 k-points, 3,564-point k-mesh for the density of states): 38 s on 16 vCPUs (AMD EPYC)."]}}